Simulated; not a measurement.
{"material": "amorphous SiO₂/largely crystalline HfO₂ with an oxide layer of 75% Tb and 25% Sc", "family": "dipole layers between amorphous silica and largely crystalline hafnia", "design": {"dopant": "Sc", "codopant": "Tb", "share": 75}, "added_cations_1e14_per_cm2": {"Sc": 1.81, "Tb": 5.44}, "method": "Learned potentials made this structure. NEP89 quenched the two films, and PET-MAD relaxed them, and then, with every mass set to 25 u, melted the middle of the stack at 5000 K, held it at 3200 K for 4.5 ps, cooled it to 1400 K in 9 ps and then to 100 K, and relaxed it. r²SCAN in our DFT code at 500 eV (PAW, Γ point, dipole correction) then relaxed it for up to 12 steps, towards 0.12 eV/Å. Atoms tagged 0 stayed where the potentials put them, and those tagged 2 moved as one body. The undoped stacks' and crystalline oxides' values were calculated beforehand in our DFT code, with the same PAW files. A threshold shift is the vacuum step of a blank, which is the same stack with a layer of HfO₂, less this stack's. The learned potential is poor for open 4f shells, so it melted Y in place of Tb, and only the DFT relaxation tells the two apart. There Tb is trivalent, with its 4f electrons held in the core, so their levels are left out of the gap.", "check_against_measurements": "This method missed its check: for six elements, differences between mean shifts were 0.32 V off, where 0.25 was allowed and predicting no change gives 0.44. That supports a large change's direction, and not its size. The other quantities are unchecked. Measured with Sc alone, in other stacks: −0.05 V for a whole film of its oxide, with fixed charge taken out (Adachi et al., ECS Transactions 11(4), 157, 2007). No measured shift was compared for Tb.", "limits": "There is no silicon channel, gate metal or fixed charge, and the layer was put at the interface by hand. The potentials have no explicit long-range electrostatics. PET-MAD's energies favour large dipoles more than r²SCAN's do, so it probably exaggerates differences between layers. The slab's free faces can set its gap. The melt's height is fixed by an assumed volume for each oxide, which the added thickness mostly repeats.", "note": "This is one small glass. Its step scatters from glass to glass by 0.6 to 1.2 V, depending on the layer, so only the mean of many is a prediction. A state's shares are as our DFT code divides it among the atoms, and another division would give other shares.", "caution": "Some of these results are doubtful; see the notes after them.", "zero_of_the_shifts": "The blank only adds HfO₂ to HfO₂, which should shift nothing, yet its vacuum step lies 0.26 ± 0.05 V from that of the stack with no layer, for an unknown cause. So the zero of these shifts is unsure by about that much, and those from the blank were mostly more negative than the measured ones. This layer's mean shift is negative from the blank and positive from the stack with no layer, so the calculation doesn't show which way it moves a threshold.", "threshold_shift_of_all_cells_V": {"mean": -0.254, "standard_error": 0.078, "cells": 127, "mean_from_the_stack_with_no_layer": 0.014}, "r2SCAN": {"vacuum_step_hafnia_less_silica_eV": -0.336, "slab_gap_eV": 3.909, "highest_filled_state_shares": {"O": 0.96, "Si": 0.0, "Hf": 0.04, "Sc": 0.0, "Tb": 0.0}, "lowest_empty_state_shares": {"O": 0.56, "Si": 0.03, "Hf": 0.11, "Sc": 0.07, "Tb": 0.23}, "threshold_shift_V": -0.894, "largest_force_left_eV_per_angstrom": 0.102, "dopants": {"Sc": {"effective_coordination_number": 5.22, "oxygen_bond_angstrom": 2.105, "share_of_its_oxygens_on_Si": 0.18, "share_of_its_oxygens_on_Hf": 0.91}, "Tb": {"effective_coordination_number": 5.08, "oxygen_bond_angstrom": 2.279, "share_of_its_oxygens_on_Si": 0.42, "share_of_its_oxygens_on_Hf": 0.73}}, "Si_O_Si_bridges": 43, "oxygens_on_one_Si": 10, "O_O_bonds": 0}, "structure_from_the_learned_potentials": {"cell_angstrom": [10.5, 10.5, 29.0], "elements": "O Si O O Si Si O O O O O Si O Si O Si O O Si O O O O Si Si O Si O Si O Si O O O Si Si O O Si O O O Si O Si O Si Si Si O O O Si Si O O O Si O O O O O O O Si O O O O O O O O O Hf Hf O O O O O O O O Hf O O O O O O O Hf O O O O O O Hf Hf O O O O Hf O Hf Hf O O O Hf Hf O O O O Hf O O O Hf O Hf O O O Hf Hf Hf O Hf O Hf O Hf Hf Hf Hf O O Hf Sc O O O O Tb O O O Tb O O Sc Tb Tb O Tb O Tb O", "tags": "10000011001001100010110110111100101010111001000100110000111000100000101021221112222212211222121221111221111112211112122111212222222222111122111111111111111111111111", "positions_angstrom": [[8.368, 9.384, 9.664], [5.124, 1.172, 6.247], [5.323, 3.706, 8.585], [8.865, 1.651, 5.95], [7.66, 2.62, 6.469], [10.136, 1.412, 6.92], [8.718, 0.912, 12.847], [3.712, 0.426, 10.461], [8.237, 4.099, 6.216], [4.528, 6.225, 8.591], [10.461, 8.395, 12.254], [8.641, 9.618, 8.077], [7.549, 8.554, 5.225], [4.6, 1.476, 11.282], [5.888, 1.869, 10.352], [0.167, 6.698, 8.611], [8.772, 8.165, 7.375], [3.753, 8.69, 9.052], [2.873, 9.97, 9.451], [9.89, 0.076, 7.798], [9.402, 4.003, 10.232], [4.987, 1.047, 12.789], [0.75, 8.021, 7.815], [9.738, 7.103, 11.555], [1.247, 9.424, 11.981], [2.434, 0.303, 8.11], [7.308, 8.625, 10.675], [8.166, 7.433, 11.473], [2.474, 3.788, 11.091], [3.313, 4.577, 9.99], [5.025, 7.752, 8.635], [9.002, 6.321, 5.406], [7.852, 3.942, 12.616], [10.246, 2.674, 7.948], [9.988, 1.376, 11.978], [6.013, 2.256, 8.782], [0.76, 0.447, 12.32], [3.163, 4.462, 7.187], [10.339, 2.807, 9.592], [1.975, 4.641, 12.336], [6.78, 9.497, 11.892], [3.552, 1.296, 5.866], [1.809, 5.321, 6.885], [3.636, 2.758, 11.727], [9.44, 5.14, 6.435], [1.423, 5.681, 8.438], [2.34, 0.419, 6.501], [9.224, 4.182, 11.852], [8.935, 7.883, 5.766], [7.305, 10.165, 7.352], [1.668, 9.416, 10.412], [10.181, 2.951, 12.542], [4.047, 4.688, 8.579], [1.264, 8.144, 6.265], [5.156, 1.198, 7.885], [0.493, 4.634, 6.165], [6.175, 7.934, 9.755], [0.073, 2.995, 16.568], [9.787, 1.468, 10.367], [9.471, 5.82, 7.912], [0.996, 1.225, 6.095], [10.416, 8.448, 5.362], [9.905, 5.634, 12.257], [2.024, 6.709, 6.019], [6.22, 2.295, 5.757], [6.49, 9.203, 6.304], [7.465, 2.416, 8.073], [5.609, 8.139, 7.159], [10.39, 7.046, 10.11], [2.268, 9.375, 5.978], [1.347, 2.997, 10.192], [5.518, 10.246, 5.569], [4.488, 5.001, 23.725], [5.556, 4.918, 20.155], [6.973, 10.25, 21.958], [8.448, 3.25, 23.344], [4.859, 6.718, 19.587], [6.006, 1.479, 20.148], [1.633, 4.982, 17.695], [1.723, 3.247, 21.959], [4.49, 8.499, 23.722], [6.97, 3.251, 21.962], [9.695, 3.259, 21.757], [4.491, 1.5, 23.722], [8.349, 8.515, 16.646], [5.858, 5.001, 22.252], [4.448, 10.252, 21.765], [8.034, 0.807, 17.974], [6.092, 8.754, 14.698], [1.723, 6.747, 21.961], [2.048, 1.495, 23.772], [9.743, 1.502, 23.711], [10.11, 9.538, 14.925], [0.609, 4.998, 22.244], [10.418, 6.763, 14.64], [7.302, 8.502, 23.773], [2.047, 4.995, 23.774], [0.509, 10.468, 17.741], [9.674, 6.146, 18.233], [3.042, 10.23, 19.015], [6.403, 1.481, 16.778], [0.612, 8.496, 22.241], [4.444, 6.752, 21.766], [7.598, 6.099, 15.958], [5.57, 8.524, 20.126], [4.789, 1.45, 18.004], [9.334, 10.377, 16.614], [6.853, 3.169, 18.172], [9.415, 6.741, 16.409], [0.613, 1.496, 22.241], [7.303, 1.499, 23.772], [9.838, 1.75, 15.829], [6.3, 6.66, 18.231], [1.146, 10.264, 19.57], [4.894, 3.145, 19.388], [2.048, 8.498, 23.772], [5.679, 9.572, 17.578], [6.972, 6.75, 21.962], [1.725, 10.248, 21.956], [3.276, 5.487, 16.546], [0.773, 7.77, 16.99], [3.007, 2.664, 19.465], [9.741, 5.003, 23.718], [1.28, 3.433, 19.081], [9.743, 8.499, 23.713], [8.449, 6.748, 23.345], [4.443, 3.256, 21.767], [9.696, 6.751, 21.756], [7.301, 5.0, 23.775], [3.194, 3.246, 23.351], [8.449, 10.249, 23.342], [5.86, 1.5, 22.25], [9.699, 10.251, 21.756], [3.195, 10.246, 23.348], [0.748, 8.401, 20.016], [0.987, 6.67, 18.821], [4.517, 4.291, 17.683], [6.337, 7.9, 16.54], [3.195, 6.746, 23.351], [5.861, 8.501, 22.25], [5.023, 10.296, 19.384], [0.88, 5.059, 20.135], [3.042, 4.076, 15.059], [1.296, 8.325, 15.1], [1.239, 5.18, 14.13], [2.339, 9.002, 13.094], [1.552, 2.506, 17.041], [9.874, 3.221, 18.057], [4.576, 1.176, 15.425], [7.992, 9.5, 13.721], [5.012, 6.368, 16.071], [3.189, 6.826, 18.554], [6.489, 3.139, 15.464], [4.601, 2.919, 14.161], [7.613, 0.565, 15.34], [10.348, 4.17, 15.456], [6.378, 4.914, 17.039], [4.32, 9.811, 14.074], [8.429, 2.329, 19.492], [2.402, 6.592, 15.012], [2.92, 0.804, 16.954], [2.795, 9.583, 15.657], [8.415, 2.611, 14.306], [0.416, 1.616, 20.047]]}, "structure_after_r2SCAN": {"cell_angstrom": [10.5, 10.5, 29.0], "elements": "O Si O O Si Si O O O O O Si O Si O Si O O Si O O O O Si Si O Si O Si O Si O O O Si Si O O Si O O O Si O Si O Si Si Si O O O Si Si O O O Si O O O O O O O Si O O O O O O O O O Hf Hf O O O O O O O O Hf O O O O O O O Hf O O O O O O Hf Hf O O O O Hf O Hf Hf O O O Hf Hf O O O O Hf O O O Hf O Hf O O O Hf Hf Hf O Hf O Hf O Hf Hf Hf Hf O O Hf Sc O O O O Tb O O O Tb O O Sc Tb Tb O Tb O Tb O", "tags": "10000011001001100010110110111100101010111001000100110000111000100000101021221112222212211222121221111221111112211112122111212222222222111122111111111111111111111111", "positions_angstrom": [[8.345, 9.398, 9.658], [5.124, 1.172, 6.247], [5.323, 3.706, 8.585], [8.865, 1.651, 5.95], [7.66, 2.62, 6.469], [10.136, 1.412, 6.92], [8.692, 0.739, 12.703], [3.712, 0.41, 10.449], [8.237, 4.099, 6.216], [4.528, 6.225, 8.591], [10.487, 8.378, 12.195], [8.641, 9.618, 8.077], [7.549, 8.554, 5.225], [4.606, 1.46, 11.261], [5.893, 1.861, 10.34], [0.167, 6.698, 8.611], [8.772, 8.165, 7.375], [3.753, 8.69, 9.052], [2.867, 9.966, 9.442], [9.89, 0.076, 7.798], [9.401, 3.966, 10.167], [4.999, 1.066, 12.761], [0.75, 8.021, 7.815], [9.701, 7.105, 11.551], [1.25, 9.417, 11.922], [2.434, 0.303, 8.11], [7.257, 8.667, 10.654], [8.15, 7.573, 11.567], [2.452, 3.748, 11.035], [3.299, 4.576, 9.973], [5.025, 7.752, 8.635], [9.002, 6.321, 5.406], [7.729, 3.883, 12.441], [10.246, 2.674, 7.948], [9.964, 1.307, 11.92], [6.013, 2.256, 8.782], [0.788, 0.45, 12.266], [3.163, 4.462, 7.187], [10.341, 2.769, 9.575], [1.89, 4.596, 12.242], [6.621, 9.531, 11.811], [3.552, 1.296, 5.866], [1.809, 5.321, 6.885], [3.613, 2.734, 11.675], [9.44, 5.14, 6.435], [1.423, 5.681, 8.438], [2.34, 0.419, 6.501], [9.139, 4.138, 11.772], [8.935, 7.883, 5.766], [7.305, 10.165, 7.352], [1.63, 9.417, 10.341], [10.068, 2.892, 12.494], [4.047, 4.688, 8.579], [1.264, 8.144, 6.265], [5.156, 1.198, 7.885], [0.493, 4.634, 6.165], [6.199, 7.884, 9.727], [-0.175, 2.962, 16.443], [9.788, 1.421, 10.309], [9.471, 5.82, 7.912], [0.996, 1.225, 6.095], [10.416, 8.448, 5.362], [9.783, 5.6, 12.163], [2.024, 6.709, 6.019], [6.22, 2.295, 5.757], [6.49, 9.203, 6.304], [7.465, 2.416, 8.073], [5.609, 8.139, 7.159], [10.279, 7.057, 10.075], [2.268, 9.375, 5.978], [1.361, 2.933, 10.13], [5.518, 10.246, 5.569], [4.378, 4.782, 23.498], [5.453, 4.708, 19.933], [6.862, 10.031, 21.73], [8.337, 3.031, 23.117], [4.774, 6.515, 19.377], [5.896, 1.261, 19.938], [1.493, 4.83, 17.541], [1.612, 3.028, 21.732], [4.38, 8.28, 23.495], [6.86, 3.032, 21.735], [9.585, 3.04, 21.53], [4.38, 1.281, 23.495], [8.309, 8.332, 16.257], [5.748, 4.782, 22.025], [4.338, 10.033, 21.538], [7.927, 0.626, 17.793], [6.008, 8.536, 14.505], [1.613, 6.528, 21.734], [1.938, 1.276, 23.545], [9.632, 1.283, 23.484], [10.129, 9.54, 14.76], [0.499, 4.778, 22.017], [10.369, 6.734, 14.409], [7.192, 8.282, 23.546], [1.937, 4.776, 23.547], [0.4, 10.305, 17.53], [9.513, 6.03, 18.063], [2.937, 10.032, 18.813], [6.292, 1.291, 16.624], [0.502, 8.277, 22.014], [4.334, 6.533, 21.539], [7.513, 5.896, 15.772], [5.468, 8.314, 19.908], [4.686, 1.245, 17.831], [9.236, 10.255, 16.408], [6.705, 2.964, 18.002], [9.365, 6.446, 16.159], [0.503, 1.277, 22.014], [7.193, 1.28, 23.545], [9.578, 1.742, 15.674], [6.209, 6.483, 18.03], [1.048, 10.055, 19.358], [4.77, 2.94, 19.184], [1.938, 8.279, 23.545], [5.656, 9.411, 17.351], [6.862, 6.531, 21.735], [1.615, 10.028, 21.729], [3.168, 5.407, 16.452], [0.671, 7.583, 16.827], [2.874, 2.447, 19.158], [9.631, 4.783, 23.491], [1.126, 3.23, 18.899], [9.633, 8.279, 23.486], [8.338, 6.529, 23.118], [4.333, 3.036, 21.54], [9.585, 6.532, 21.53], [7.191, 4.781, 23.548], [3.083, 3.027, 23.124], [8.339, 10.029, 23.115], [5.75, 1.28, 22.023], [9.588, 10.032, 21.53], [3.085, 10.027, 23.121], [0.634, 8.21, 19.819], [0.81, 6.475, 18.658], [4.39, 4.099, 17.479], [6.306, 7.693, 16.326], [3.084, 6.527, 23.124], [5.751, 8.281, 22.023], [4.922, 10.076, 19.156], [0.761, 4.857, 19.942], [2.787, 3.978, 14.958], [1.243, 8.244, 15.02], [1.188, 5.092, 14.049], [2.37, 8.968, 12.973], [1.294, 2.398, 16.851], [9.669, 3.123, 17.952], [4.422, 1.111, 15.298], [7.944, 9.278, 13.608], [4.953, 6.14, 15.865], [3.117, 6.652, 18.322], [6.352, 3.005, 15.334], [4.445, 2.904, 14.099], [7.457, 0.401, 15.132], [10.127, 4.255, 15.453], [6.269, 4.722, 16.845], [4.295, 9.741, 13.965], [8.267, 2.135, 19.376], [2.353, 6.516, 14.889], [2.761, 0.75, 16.816], [2.754, 9.472, 15.563], [8.16, 2.428, 14.09], [0.312, 1.402, 19.83]]}, "notes_on_the_results": {"known_limit": "Where our DFT code holds a lanthanide's 4f shell in the core, it uses pslibrary's PAW files with an added f projector. That projector was set by agreement with VASP, so a repeat in VASP isn't wholly independent. "}, "run_times": ["melt and quench of 2 cells with the learned potential PET-MAD, 64 runs (164 atoms): 1,965 to 4,419 s each on 4 vCPUs (AMD EPYC, Intel Xeon).", "r²SCAN relaxation in our DFT code, 128 runs (164 atoms): 109 to 863 s each on 16 vCPUs (AMD EPYC, Intel Xeon).", "HSE06 single point in our DFT code, 4 runs (164 atoms): 542 to 845 s each on 16 vCPUs (AMD EPYC, Intel Xeon)."]}